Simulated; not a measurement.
{"formula": "CeVO4", "space_group": "I4_1/amd", "property": "a first look at the mean thermal expansion and, from orthorhombic up, each axis's", "method": {"name": "quasi-harmonic phonons in a learned potential, starting from the crystal as relaxed in r²SCAN+U (U = 1 eV on Ce and 1 eV on V)", "program": "the learned potential PET-OMat", "settings": {"potential": "PET-OMat"}, "run_in": "PET-OMat", "by_quantity": ["bulk modulus: PET-OMat, Reuss's bound at 300 K, on a structure that the potential relaxed and DFT didn't", "Grüneisen parameter: PET-OMat, quasi-harmonic to first order, on a structure that the potential relaxed and DFT didn't, at 300 K", "heat capacity: PET-OMat, quasi-harmonic to first order, at constant pressure, on a structure that the potential relaxed and DFT didn't, at 300 K", "linear thermal expansion: PET-OMat, quasi-harmonic to first order, on a structure that the potential relaxed and DFT didn't, at 300 K; a mean over directions", "mean linear thermal expansion: PET-OMat, quasi-harmonic to first order, on a structure that the potential relaxed and DFT didn't; a mean over directions"], "in_general": "The potential, not DFT, relaxes the crystal, whose phonons are calculated with it pulled and pushed. Grüneisen's relation gives the expansion, at the volume of 0 K. A potential's phonons can change erratically with strain. Which axis expands most is often wrong. The potential gives the forces and stresses. Our own scripts relax the crystal and take its compliance and force constants by finite differences, phonopy interpolates those, and the scripts sum over the modes.", "caveats": ["This first-order formula was chosen here over the full quasi-harmonic one because it matched measured expansions better, and this crystal may have been among those compared."]}, "caution": "Some of these results are doubtful; see the notes after them.", "structure": {"origin_choice": 2, "cell": {"a": 7.409, "c": 6.483}, "sites": [["Ce", "4a", 0, 0.75, 0.125], ["V", "4b", 0, 0.25, 0.375], ["O", "16h", 0, 0.0718, 0.2065]], "relaxed_in": "r²SCAN+U (U = 1 eV on Ce and 1 eV on V)", "starting_structure": "a measured one from the Crystallography Open Database"}, "values": {"mean_linear_thermal_expansion_at_300_K_by_a_learned_potential_in_10⁻⁶/K": -2.3, "mean_linear_thermal_expansion_from_300_to_1000_K_by_a_learned_potential_in_10⁻⁶/K": -4.0, "mean_Grüneisen_parameter_at_300_K_by_a_learned_potential": -0.28, "thermal_pressure_coefficient_at_300_K_by_a_learned_potential_in_MPa/K": -0.61, "Reuss_bulk_modulus_at_300_K_by_a_learned_potential_in_GPa": "87.3 (and 87.9 at 0 K without vibrations)", "heat_capacity_at_constant_pressure_at_300_K_by_a_learned_potential_in_J/(K·mol_of_atoms)": 19.7, "thermal_expansion_along_a_at_300_K_by_a_learned_potential_in_10⁻⁶/K": -9.4, "thermal_expansion_along_b_at_300_K_by_a_learned_potential_in_10⁻⁶/K": -9.4, "thermal_expansion_along_c_at_300_K_by_a_learned_potential_in_10⁻⁶/K": 11.7}, "notes_on_the_results": {"notes": ["Thermal expansion, quasi-harmonic to first order, in the learned potential PET-OMat, which learned PBE. The potential itself relaxed the crystal, to 14.93 Å³ per atom, and every value here is for that structure, which DFT didn't relax. The phonons are on a dense mesh, with the crystal pulled and pushed a little. The axes are those of its cell in I4_1/amd, with a = 7.40 and c = 6.54 Å. The values along them are very unsure: the length of our pulls alone can part two equivalent directions by 10 × 10⁻⁶/K, as it did when hcp Zr was treated as orthorhombic. It leaves out electrons, spins, defects, melting and other changes of phase, and any anharmonicity beyond the modes' shift with strain. PET-OMat learned the oxides and fluorides of V with a Hubbard U. PET-OMat takes no spins as input, and learned mostly from parallel ones.", "At 300 K the mean linear coefficient is −2.3 × 10⁻⁶/K: −9.4 across c and 11.7 along c. The mean coefficient is −0.2 at 100 K, −1.1 at 200 K, −3.2 at 400 K, −3.7 at 500 K, −4.3 at 700 K, −4.6 at 1000 K and −4.8 at 1300 K, and averages −4.0 from 300 to 1000 K. The modes and the stiffness are kept as at 0 K, so a real crystal's coefficient usually rises further when hot.", "At 300 K the coefficient is the mean Grüneisen parameter, −0.28, times the heat capacity, 2.20 J/(K cm³), over three times the bulk modulus, 87.4 GPa by Reuss's bound, all at the volume that zero-point motion gives at 0 K. The first two multiply to the thermal pressure coefficient, by which the pressure rises at fixed volume: −0.61 MPa/K.", "The lowest third of the modes, at 124 cm⁻¹ on average and with 44% of their kinetic energy on Ce, have a Grüneisen parameter of −0.20, and add −0.7 × 10⁻⁶/K to the mean coefficient. For the middle third (251 cm⁻¹, 82% on O) those are 0.29 and 0.9, and for the highest (622 cm⁻¹, 78% on O) −1.41 and −2.6.", "Modes with a negative Grüneisen parameter, which stiffen as the crystal swells, take 6.1 × 10⁻⁶/K from the mean coefficient, which is more than the rest adds. They lie at 354 cm⁻¹ on average, with 79% of their kinetic energy on O.", "If the cell were held, the thermal pressure would grow by −1.03 across c and 1.71 along c, in MPa/K. The compliances that turn that into strain, at the volume of 0 K, are S₁₁ + S₁₂ = 6.46, S₁₃ = −1.60 and S₃₃ = 4.94 per TPa.", "Zero-point motion changes the static crystal's volume by −0.70%, and warming to 300 K by a further −0.08%. That takes the bulk modulus from the static crystal's 87.9 GPa to 87.3. The heat capacity at 300 K is 19.7 J/(K·mol of atoms) at constant volume, and 19.7 at constant pressure."], "on_the_method": {"caveats": ["The phonons are on a dense mesh, with the crystal pulled and pushed a little. The axes are those of its cell in I4_1/amd, with a = 7.40 and c = 6.54 Å. The values along them are very unsure: the length of our pulls alone can part two equivalent directions by 10 × 10⁻⁶/K, as it did when hcp Zr was treated as orthorhombic. It leaves out electrons, spins, defects, melting and other changes of phase, and any anharmonicity beyond the modes' shift with strain."]}}, "run_times": {"this_calculation": ["The learned potential PET-OMat, relaxation (12 atoms): 10 s on 4 vCPUs (AMD EPYC).", "The learned potential PET-OMat, relaxation, and quasi-harmonic phonons in supercells (12-atom unit cell): 2.4 min on 4 vCPUs (AMD EPYC).", "Together these used 10 vCPU-minutes."]}}